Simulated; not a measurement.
{"formula": "MgCuSn", "space_group": "P6_3mc", "property": "plasma frequency and Fermi velocity", "method": {"name": "r²SCAN", "program": "The DFT code and BoltzTraP2 26.3.1", "known_error": "In our tests on 28 metals, its plasma frequencies missed the measured ones by 13% in the median and were mostly too high, most of all in the magnets Fe and FeSn, at 1.7 and 2.6 times the measured."}, "notes": ["BoltzTraP2 interpolated the bands from 910 irreducible k-points. The sums over the Fermi surface are at 300 K, without spin–orbit coupling. The plasma frequency is Drude's, unscreened. All electrons are taken to have one mean free path λ, which isn't calculated. Correlations that make electrons heavier are left out."], "values": {"plasma_frequency_eV": 6.62, "rms_fermi_velocity_1e5_m_per_s": 8.42, "resistivity_times_mean_free_path_1e-16_ohm_m2": 10.1, "lowest_plasma_frequency_eV": 6.52, "highest_plasma_frequency_eV": 6.82, "resistivity_times_mean_free_path_along_best_axis_1e-16_ohm_m2": 8.77, "resistivity_times_mean_free_path_along_worst_axis_1e-16_ohm_m2": 10.9}, "structure": {"cell": {"a": 4.342, "c": 7.138}, "sites": [["Mg", "2a", 0, 0, 0], ["Cu", "2b", "1/3", "2/3", 0.1395], ["Sn", "2b", "1/3", "2/3", 0.7621]], "relaxed_in": "r²SCAN", "starting_structure": "a calculated one from the Open Quantum Materials Database"}, "ground_state": {"method": "r²SCAN", "program": "dft", "energy_above_hull_meV_per_atom": 94, "magnetic_order": "none"}, "notes_on_the_results": {"notes": ["The plasma frequency is 6.52 eV in the ab plane and 6.82 along c, with a root mean square of 6.62. On their own k-mesh, these sums have 0.46 states per eV and atom at the Fermi level.", "The resistivity times λ is 10.9 × 10⁻¹⁶ Ω m² in the ab plane and 8.77 along c, with a harmonic mean of 10.1.", "The remaining notes are on the crystal's structure and ground state.", "The crystal lies 94 meV per atom above another structure of this formula, one from the Materials Project in space group F-43m."]}, "run_times": {"this_property": ["r²SCAN single point with band energies, 2 runs (6 atoms, 486 k-points): 15 s (bands at 64 k-points) and 20 s (bands at 135 k-points) on 4 vCPUs (Intel Xeon).", "r²SCAN single point with band energies, 5 runs (6 atoms, 486 k-points): from 6 s (bands at 320 k-points) to 19 s (bands at 910 k-points) on 16 vCPUs, summing to 63 s.", "BoltzTraP2, band interpolation and Boltzmann transport, 4 runs (6 atoms, 5 bands): from 12 s (64 irreducible k-points) to 16 s (910 irreducible k-points) on 4 vCPUs (Intel Xeon), summing to 54 s.", "Together these used 23 vCPU-minutes."]}}